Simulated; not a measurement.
{"formula": "C10H9ClN4S", "space_group": "P-1", "property": "relaxed structure and formation energy", "method": {"name": "r²SCAN+rVV10", "program": "dft", "known_error": "On molecular and organic crystals with hydrogen in our tests, none with a Hubbard U, it put 14 formation energies 0.1 eV per atom below their measured enthalpies, and made volumes 5% too small, on average. Its competing phases and elements may have used any of our builds. Put on one zero, their energies agreed within 0.13 meV per atom in nine of ten, but about one magnetic run in fifty ended in another state."}, "notes": ["The hull is built from a list of measured and predicted phases of these elements, in the same method. Most of those were relaxed by a learned potential and then loosely by DFT, which in a few left the potential's cell as it was.", "The formation energy leaves out zero-point energy, which matters with so much hydrogen, and in our tests those of compounds rich in N–H bonds lay 0.06 to 0.19 eV per atom below their measured enthalpies.", "The cohesive energy is relative to free atoms, and not to free molecules.", "An organic compound can lie far above the hull and still keep, since its bonds change only over high barriers.", "The groups are judged by their atoms' distances, and leave out bonds to metals.", "A label such as C1 counts that element's sites, in the structure's order.", "The formation energy is relative to graphite, H₂ molecules, N₂ molecules, orthorhombic S₈ and Cl₂ molecules.", "Our list of phases has no other structure of this formula, so none was compared.", "In a crystal of molecules, the gap in r²SCAN+rVV10 was typically 35 to 45% narrower than by G₀W₀ in our tests."], "values": {"formation_energy_eV_per_atom": 0.025, "energy_above_hull_meV_per_atom": 306, "cohesive_energy_eV_per_atom": 4.84, "band_gap_eV": 2.25, "gap_is_direct": false, "least_direct_gap_eV": 2.31, "density_g_per_cm3": 1.54, "volume_Å3_per_atom": 10.89, "magnetic_order": "none", "covalent_groups_of_non_metals_per_formula_unit": {"C10H9ClN4S": 1}, "dimensions_of_bonding": 0, "is_polar": false, "nearest_neighbours_Å": {"H–N": 1.03, "C–H": 1.08, "C–N": 1.28, "N–N": 1.37, "C–C": 1.38, "C–S": 1.68, "C–Cl": 1.73}, "neighbours": {"C1": "2 N at 1.30 and 1.38 Å and 1 C at 1.47 Å", "C2": "1 H at 1.09 Å, 1 N at 1.28 Å and 1 C at 1.45 Å (N–C–C 120°)", "C3": "3 H at 1.09 Å and 1 C at 1.47 Å", "C4": "3 C (2 at 1.40 and 1 at 1.45 Å)", "C5, C7, C8 and C9": "1 H at 1.08 to 1.09 Å and 2 C at 1.38 to 1.40 Å (C–C–C 119 to 121°)", "C6": "2 N at 1.34 and 1.39 Å (103° apart) and 1 S at 1.68 Å", "C10": "2 C at 1.39 Å (122° apart) and 1 Cl at 1.73 Å", "H1, H2, H3, H4, H5, H6, H7 and H9": "1 C at 1.08 to 1.09 Å", "H8": "1 N at 1.03 Å, facing 1 S at 2.24 Å (N–H···S 179°)", "N1 and N3": "1 C at 1.28 to 1.30 Å and 1 N at 1.37 Å (C–N–N 104 to 117°)", "N2": "1 N at 1.37 Å and 2 C at 1.38 and 1.39 Å", "N4": "1 H at 1.03 Å, 1 C at 1.34 Å and 1 N at 1.37 Å (C–N–N 114°)", "S": "1 C at 1.68 Å", "Cl": "1 C at 1.73 Å"}, "lowest_mixture_of_other_formulas": [{"formula": "C", "share_of_atoms": 0.353}, {"formula": "NH4Cl", "space_group": "P-43m", "share_of_atoms": 0.24, "formation_energy_eV_per_atom": -0.706, "structure_is_from": "the Materials Project"}, {"formula": "C3H6N6", "space_group": "P2_1/c", "share_of_atoms": 0.233, "formation_energy_eV_per_atom": -0.23}, {"formula": "(NH4)2S5", "space_group": "P2_1/c", "share_of_atoms": 0.1, "formation_energy_eV_per_atom": -0.3, "structure_is_from": "the Materials Project"}, {"formula": "(NH4)2S", "space_group": "Fm-3m", "share_of_atoms": 0.073, "formation_energy_eV_per_atom": -0.377, "structure_is_from": "OQMD"}], "energy_above_that_mixture_meV_per_atom": 306}, "structure": {"cell": {"a": 7.018, "b": 7.114, "c": 11.685, "alpha": 91.21, "beta": 94.81, "gamma": 110.29}, "sites": [["C", "2i", 0.0472, 0.2158, 0.3985], ["C", "2i", 0.0795, 0.172, 0.8143], ["C", "2i", 0.1083, 0.6944, 0.6334], ["C", "2i", 0.1859, 0.237, 0.928], ["C", "2i", 0.2, 0.4249, 0.9738], ["C", "2i", 0.2253, 0.0104, 0.3829], ["C", "2i", 0.2723, 0.1187, 0.9936], ["C", "2i", 0.2954, 0.4945, 0.083], ["C", "2i", 0.3722, 0.1882, 0.1015], ["C", "2i", 0.3819, 0.3755, 0.1453], ["H", "2i", 0.0273, 0.278, 0.7672], ["H", "2i", 0.082, 0.6268, 0.7163], ["H", "2i", 0.1045, 0.5805, 0.569], ["H", "2i", 0.1351, 0.5178, 0.9229], ["H", "2i", 0.2606, 0.8098, 0.6434], ["H", "2i", 0.2603, 0.9722, 0.9586], ["H", "2i", 0.3056, 0.6396, 0.1193], ["H", "2i", 0.4066, 0.1409, 0.5365], ["H", "2i", 0.439, 0.0978, 0.1531], ["N", "2i", 0.0456, 0.993, 0.7735], ["N", "2i", 0.0671, 0.0631, 0.3313], ["N", "2i", 0.1781, 0.2589, 0.4896], ["N", "2i", 0.2852, 0.1327, 0.4781], ["S", "2i", 0.3253, 0.841, 0.339], ["Cl", "2i", 0.4907, 0.5362, 0.7201]], "relaxed_in": "r²SCAN+rVV10", "before_relaxation": {"source": "a measured one from the Crystallography Open Database", "space_group": "P-1", "cell": {"a": 7.072, "b": 7.29, "c": 11.843, "alpha": 92.78, "beta": 94.99, "gamma": 109.75}, "sites": [["C", "2i", 0.0524, 0.2139, 0.4025], ["C", "2i", 0.0775, 0.1667, 0.8121], ["C", "2i", 0.1023, 0.6949, 0.6262], ["C", "2i", 0.1852, 0.2342, 0.9258], ["C", "2i", 0.2005, 0.4179, 0.9726], ["C", "2i", 0.2301, 0.0149, 0.3827], ["C", "2i", 0.2703, 0.1195, 0.9903], ["C", "2i", 0.2955, 0.4876, 0.0816], ["C", "2i", 0.3682, 0.1889, 0.0977], ["C", "2i", 0.3788, 0.3714, 0.1418], ["H", "2i", 0.0364, 0.252, 0.7684], ["H", "2i", 0.059, 0.606, 0.6837], ["H", "2i", 0.1195, 0.6248, 0.5594], ["H", "2i", 0.146, 0.4957, 0.9301], ["H", "2i", 0.2284, 0.7949, 0.6541], ["H", "2i", 0.2606, 0.9959, 0.9605], ["H", "2i", 0.3026, 0.6095, 0.1131], ["H", "2i", 0.3862, 0.1304, 0.5271], ["H", "2i", 0.4265, 0.1136, 0.14], ["N", "2i", 0.0401, 0.9905, 0.773], ["N", "2i", 0.0729, 0.0656, 0.3334], ["N", "2i", 0.1813, 0.2558, 0.4934], ["N", "2i", 0.2891, 0.132, 0.4786], ["S", "2i", 0.3311, 0.8507, 0.3345], ["Cl", "2i", 0.4946, 0.5397, 0.7226]]}}, "measured": ["Measured at 173 K: a = 7.072 Å, b = 7.290 Å, c = 11.843 Å, α = 92.78°, β = 94.99° and γ = 109.75° (Sarojini et al., Acta Crystallographica E, 2014; COD 2239177). The relaxed volume is 4.6% smaller. In the measured cell, the relaxed fractional coordinates put every atom but H within 0.10 Å of its measured place, and every H within 0.41 Å. A measured place of H is often rough, above all where it was found with X-rays, which hardly see H and put it too near the atom that it is bonded to."], "notes_on_the_results": {"notes": ["DFT reaches this structure both by itself and after a learned potential has taken the relaxation's first steps. No distortion of lower symmetry was looked for, except any that an order of spins or orbitals brings, so the crystal may be unstable against one.", "The strongest bonds, judged by their lengths, form separate C₁₀H₉N₄SCl groups, and the shortest contact between those is H–H at 2.10 Å. Between atoms other than H it is C–N at 3.22 Å.", "No moments survive from a start with parallel spins.", "The band gap is indirect, from the zone-boundary point k = (0.5, 0, −0.5) to a point near k = (−0.43, 0.43, 0.25). The least direct gap lies at a point near k = (−0.4, 0.18, 0.29). Here k is in the reciprocal axes of the conventional cell."]}, "run_times": {"relaxation_and_ground_state": ["The learned potential PET-MAD, first guess at the structure, which DFT may not use (50 atoms): 30 s on 4 vCPUs (AMD EPYC).", "r²SCAN+rVV10 single point, 2 runs (50 atoms, 18 k-points, spin-polarised): 13 s each on 16 vCPUs.", "r²SCAN+rVV10 relaxation, 4 runs (50 atoms): from 11 s (18 k-points, 2 steps) to 53 s (18 k-points, 21 steps) on 16 vCPUs (AMD EPYC), summing to 1.9 min.", "r²SCAN+rVV10 single point with band energies, 3 runs (50 atoms, 18 k-points): from 14 s (bands at 30 k-points) to 39 s (bands at 88 k-points) on 16 vCPUs (AMD EPYC), summing to 73 s.", "Together these used 58 vCPU-minutes."]}}